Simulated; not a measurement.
{"formula": "Rb7ZrP4", "space_group": "Pmn2_1", "property": "electric field gradients and quadrupole couplings", "method": {"name": "r²SCAN+rVV10", "program": "dft", "known_error": "In our tests on 74 crystals, none a known magnet or with a U, 83 quadrupole couplings lay typically 10% from the measured ones, but small ones can be far off, and in four salts with nearly degenerate d orbitals Fe's Mössbauer splittings were mostly 1.6 to 3 times too large."}, "notes": ["The gradients are for atoms at rest. Vzz is the tensor's principal value of largest size. A coupling is the size of eQVzz/h, for the isotope's tabulated quadrupole moment Q (Stone, IAEA, INDC(NDS)-0833, 2021). A site's number counts its element's sites in the structure's order.", "The gradients are those of the magnetic state, whose order, uneven filling of the orbitals or slight distortion can give a site a gradient or an asymmetry that the structure's symmetry forbids. Where it makes a site's atoms differ, the largest is given. An NQR line leaves out the hyperfine field of that order, which would split it."], "caution": "Some of these results are doubtful; see the notes after them.", "structure": {"cell": {"a": 10.304, "b": 9.471, "c": 8.468}, "sites": [["Rb", "2a", 0, 0.0394, 0], ["Rb", "2a", 0, 0.3467, 0.2023], ["Rb", "2a", 0, 0.9147, 0.4595], ["Rb", "4b", 0.2069, 0.5401, 0.4823], ["Rb", "4b", 0.2108, 0.1676, 0.6578], ["Zr", "2a", 0, 0.6811, 0.8608], ["P", "2a", 0, 0.4198, 0.7819], ["P", "2a", 0, 0.6876, 0.1593], ["P", "4b", 0.2049, 0.8125, 0.7656]], "relaxed_in": "r²SCAN+rVV10", "starting_structure": "a guess, made by putting other elements into another crystal's structure, and relaxing or resizing it with learned potentials"}, "values": {"sites": {"Rb1": {"Vzz_1e21_V_per_m2": -2.82, "asymmetry": 0.88, "Vzz_axis": "towards a neighbouring Zr", "isotope": "87Rb", "quadrupole_coupling_size_MHz": 9.11, "highest_NQR_line_MHz": 5.11}, "Rb2": {"Vzz_1e21_V_per_m2": 6.02, "asymmetry": 0.62, "Vzz_axis": "at 69° to its shortest bond (to P)", "isotope": "87Rb", "quadrupole_coupling_size_MHz": 19.4, "highest_NQR_line_MHz": 10.3}, "Rb3": {"Vzz_1e21_V_per_m2": -5.6, "asymmetry": 0.51, "Vzz_axis": "at 46° to its shortest bond (to P)", "isotope": "87Rb", "quadrupole_coupling_size_MHz": 18.1, "highest_NQR_line_MHz": 9.41}, "Rb4": {"Vzz_1e21_V_per_m2": -7.21, "asymmetry": 0.3, "Vzz_axis": "at 27° to its shortest bond (to P)", "isotope": "87Rb", "quadrupole_coupling_size_MHz": 23.3, "highest_NQR_line_MHz": 11.8}, "Rb5": {"Vzz_1e21_V_per_m2": 4.64, "asymmetry": 0.2, "Vzz_axis": "at 48° to its shortest bond (to P)", "isotope": "87Rb", "quadrupole_coupling_size_MHz": 15.0, "highest_NQR_line_MHz": 7.53}, "Zr": {"Vzz_1e21_V_per_m2": -1.17, "asymmetry": 0.92, "isotope": "91Zr", "quadrupole_coupling_size_MHz": 4.99, "highest_NQR_line_MHz": 1.34}, "P1": {"Vzz_1e21_V_per_m2": -4.83, "asymmetry": 0.68}, "P2": {"Vzz_1e21_V_per_m2": -3.68, "asymmetry": 0.64}, "P3": {"Vzz_1e21_V_per_m2": -4.18, "asymmetry": 0.51}}}, "ground_state": {"method": "r²SCAN+rVV10", "program": "dft", "energy_above_hull_meV_per_atom": 0, "magnetic_order": "ferromagnetic", "kind_of_order_is_decided_in_this_method": false}, "notes_on_the_results": {"notes": ["At Zr, P1, P2 and P3, a coarser mesh of k-points may change the gradient by up to a quarter, or by 0.04 × 10²¹ V/m² where it is small.", "Where the asymmetry is near 1, Vzz's sign and axis say little.", "The remaining notes are on the crystal's structure and ground state.", "The magnetic order is undecided, since the lowest states are too close to rank with confidence. DFT often gives a metal weak moments that the real one lacks, so this one's may not be real.", "The ground state's Fermi level lies about 0.2 eV below a gap of about 1.4 eV, with 2 holes between them for every 24 atoms."]}, "run_times": {"this_property": ["r²SCAN+rVV10 single point with electric field gradients, 2 runs (24 atoms, spin-polarised): 4.8 min (120 k-points) and 7.1 min (250 k-points) on 16 vCPUs (Intel Xeon)."]}}